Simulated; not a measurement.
{"formula": "C8H17ClF2N3O2P", "space_group": "P-1", "property": "spin–orbit splittings at the band edges", "method": {"name": "r²SCAN with spin–orbit coupling", "program": "dft", "known_error": "In our tests on 11 semiconductors with no atom heavier than tellurium, r²SCAN's split-off energies were typically 5% under the measured ones (in Carrier and Wei, arXiv:cond-mat/0403409), while its gaps are usually too narrow, and its spin splittings have had only one test against measurement (Sakano et al., arXiv:1205.3005)."}, "notes": ["The bands, and so the gap, were made self-consistent with spin–orbit coupling, with no atom moved.", "The crystal has an inversion, which with time reversal keeps every level twofold, so no band's spins are split.", "Coordinates of k are in the reciprocal axes of the conventional cell.", "The remaining notes are on the crystal's structure and ground state.", "In a crystal of molecules, the gap in r²SCAN+rVV10 was typically 35 to 45% narrower than by G₀W₀ in our tests."], "structure": {"cell": {"a": 7.84, "b": 9.629, "c": 9.708, "alpha": 99.69, "beta": 106.1, "gamma": 109.92}, "sites": [["C", "2i", 0.022, 0.3474, 0.242], ["C", "2i", 0.1604, 0.5082, 0.252], ["C", "2i", 0.1847, 0.6955, 0.8608], ["C", "2i", 0.1679, 0.3016, 0.9082], ["C", "2i", 0.2566, 0.1242, 0.3921], ["C", "2i", 0.2766, 0.3158, 0.8002], ["C", "2i", 0.3757, 0.0602, 0.3173], ["C", "2i", 0.3769, 0.2051, 0.7998], ["H", "2i", 0.0911, 0.6506, 0.584], ["H", "2i", 0.0725, 0.2628, 0.1978], ["H", "2i", 0.0353, 0.179, 0.6047], ["H", "2i", 0.0607, 0.1831, 0.8794], ["H", "2i", 0.1242, 0.5965, 0.3081], ["H", "2i", 0.1499, 0.5187, 0.14], ["H", "2i", 0.0921, 0.3777, 0.9047], ["H", "2i", 0.1876, 0.6921, 0.9732], ["H", "2i", 0.2425, 0.6156, 0.8192], ["H", "2i", 0.2798, 0.8118, 0.8683], ["H", "2i", 0.3113, 0.531, 0.3134], ["H", "2i", 0.2697, 0.3318, 0.0224], ["H", "2i", 0.2687, 0.0855, 0.7559], ["H", "2i", 0.3859, 0.4344, 0.8334], ["H", "2i", 0.4567, 0.3468, 0.4331], ["H", "2i", 0.466, 0.2233, 0.7304], ["H", "2i", 0.4716, 0.2227, 0.9133], ["P", "2i", 0.2165, 0.3701, 0.5305], ["O", "2i", 0.1058, 0.0331, 0.3943], ["O", "2i", 0.3624, 0.5322, 0.6054], ["N", "2i", 0.0184, 0.332, 0.3904], ["N", "2i", 0.1407, 0.2887, 0.6484], ["N", "2i", 0.331, 0.2785, 0.4472], ["Cl", "2i", 0.3102, 0.0661, 0.1275], ["F", "2i", 0.3332, 0.9136, 0.318], ["F", "2i", 0.4316, 0.8598, 0.6124]], "relaxed_in": "r²SCAN+rVV10", "starting_structure": "a measured one from the Crystallography Open Database"}, "values": {"r²SCAN_gap_without_the_coupling_eV": 4.17, "r²SCAN_gap_with_the_coupling_eV": 4.17, "valence_top_at": "near k = (0, 0.25, 0.08)", "conduction_bottom_at": "Γ", "valence_spin_splitting_meV": 0, "valence_spin_splitting_coefficient_α_eV_Å": 0, "conduction_spin_splitting_meV": 0, "conduction_spin_splitting_coefficient_α_eV_Å": 0}, "ground_state": {"method": "r²SCAN+rVV10", "program": "dft", "energy_above_hull_meV_per_atom": 223, "magnetic_order": "none"}, "notes_on_the_results": {"notes": ["Without the coupling, neither edge is a threefold level that lies clear of the other bands, so no split-off energy is given.", "The remaining notes are on the crystal's structure and ground state.", "Its volume ends 5% smaller than in the measured structure from which it began. The calculation leaves out thermal and zero-point expansion."]}, "run_times": {"this_property": ["r²SCAN single point, 2 runs (68 atoms): 6 s (18 k-points) and 20 s (72 k-points) on 16 vCPUs (AMD EPYC).", "r²SCAN single point with band energies, 2 runs (68 atoms, 18 k-points): 11 s (bands at 23 k-points) and 30 s (bands at 81 k-points) on 16 vCPUs (AMD EPYC).", "r²SCAN+SOC single point with band energies (68 atoms, 18 k-points, with a search for the band edges over many further k-points): 27 s on 16 vCPUs (AMD EPYC).", "Together these used 25 vCPU-minutes."]}}